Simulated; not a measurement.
{"formula": "WSe2", "space_group": "R3m", "property": "point defect", "of": {"defect": "O on Se's site", "site": ["Se", "3a", 0, 0, 0.2491]}, "method": {"name": "HSE06 supercell at one k-point, with the atoms held where r²SCAN+rVV10 left them after a search in PBEsol, and corrected for its size", "program": "VASP 6.6.1, with our DFT code for the band gap and the permittivities, and pydefect 0.10.1 for the correction"}, "notes": ["Charges from +2 to −2 were calculated, in a supercell of 48 atoms whose images lie 10.1 Å apart. There, at one mean-value k-point, away from Γ, VASP relaxed 15 defect structures with PBEsol, and then, with r²SCAN+rVV10, the best at each charge that the defect held. A relaxation stops, often at its first step in the second functional, once it is predicted to gain under 4 meV more in the first or 8 meV in the second, and that gain is counted. One that runs out of steps may have up to 50 meV left. The size correction (after Kumagai and Oba) uses a static permittivity of 6.3 to 14.6 by axis. Of two sites it is on the one that is lowest at a charge of 0, by 0.01 eV in PBEsol. Its other charges were started only there, and on another site its levels may differ.", "An electron that might trap itself beside it wasn't sought. Only the nearest neighbours are listed, so longer bonds may be left out.", "The remaining notes are on the crystal's structure and ground state.", "The gap in r²SCAN+rVV10 is typically 20 to 30% too narrow, by our tests.", "With spin–orbit coupling a gap in r²SCAN+rVV10 is usually too narrow, so it needn't be nearer the real one than the gap without."], "structure": {"cell": {"a": 3.302, "c": 19.741}, "sites": [["W", "3a", 0, 0, 0], ["Se", "3a", 0, 0, 0.2491], ["Se", "3a", 0, 0, 0.4177]], "relaxed_in": "r²SCAN+rVV10", "starting_structure": "a calculated one from the Alexandria database"}, "values": {"host_band_gap_eV": 1.54, "stable_charges": [0], "transition_levels": []}, "ground_state": {"method": "r²SCAN+rVV10", "program": "our DFT code", "energy_above_hull_meV_per_atom": 0, "magnetic_order": "none"}, "notes_on_the_results": {"notes": ["VASP then ran HSE06 on one of the defect's structures and on the perfect cell, with the atoms held. Those are the states that were stable in r²SCAN or might become so, and the hybrid hasn't tested any other charge. The valence-band top is the perfect cell's highest level, moved by r²SCAN's step from its k-point to the true top, and the gap of 1.5 eV is HSE06's by our DFT code. These values leave out spin–orbit coupling, which narrows the ground state's gap by 0.15 eV.", "The defect is neutral at every Fermi level, with no level found in the gap. No positive state was found to be stable in the gap. No negative state was found to be stable in the gap.", "Counting from the valence-band top, the study from r²SCAN+rVV10's energies, in the same gap, has no level in the gap.", "At a charge of 0, it has 3 W at 2.07 Å, where Se had 3 W at 2.53 Å, and lies 0.7 Å off the site."], "on_the_method": {"known_error": "This sort of defect wasn't checked systematically, but donors' levels deeper than 0.1 eV were 0.3 eV from measured ones on average, and anion vacancies' 0.5 eV."}}, "run_times": {"this_property": ["Our DFT code, r²SCAN single point, 2 runs (3 atoms): 5 s (196 k-points) and 8 s (722 k-points) on 4 vCPUs (AMD EPYC).", "Our DFT code, r²SCAN single point with band energies, 4 runs (3 atoms): from 5 s (196 k-points, bands at 26 k-points) to 8 s (196 k-points, bands at 112 k-points) on 4 vCPUs (AMD EPYC), summing to 24 s.", "Our DFT code, HSE06 single point with band energies (3 atoms, 256 k-points, bands at 4 k-points): 21 s on 16 vCPUs (AMD EPYC).", "Our DFT code, r²SCAN DFPT Γ-point phonons, permittivity and Born charges with their ground state (3 atoms, 256 k-points, further k-points of its own for the field's response): 15 s on 4 vCPUs (AMD EPYC).", "pydefect, finite-size charge corrections, 11 runs: 2 to 3 s each on 4 vCPUs (Intel Xeon), summing to 23 s.", "Its runs, timed or not, include those on the perfect crystal, and the semilocal search for the defect's structures."]}}